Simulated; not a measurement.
{"formula": "Ca5InAl2", "space_group": "I4/mcm", "property": "magnetic moments under pressure", "method": {"name": "r²SCAN, from cells of slightly less and more volume with the shape and atoms relaxed, at 0 K", "program": "dft", "known_error": "In our tests of r²SCAN on three strongly magnetic metals, the net moment's fall with pressure was within 12% of the measured one in two of them, but three times too small in YFe₂, and in 29 crystals whose d ln m/d ln V was 1 or more, another meta-GGA found no magnetic order in half, and typically differed by a factor of two in the rest."}, "caution": "The crystal's structure or ground state is in some doubt; see the notes after the results.", "values": {"log_moment_slope_with_log_volume": 0.18, "hydrostatic_bulk_modulus_GPa": 30.0}, "structure": {"cell": {"a": 8.205, "c": 15.074}, "sites": [["Ca", "4c", 0, 0, 0], ["Ca", "16l", 0.177, 0.677, 0.1427], ["In", "4a", 0, 0, 0.25], ["Al", "8h", 0.3902, 0.8902, 0]], "relaxed_in": "r²SCAN", "starting_structure": "a calculated one from the Alexandria database"}, "ground_state": {"method": "r²SCAN", "program": "dft", "energy_above_hull_meV_per_atom": 25, "magnetic_order": "ferromagnetic", "kind_of_order_is_decided_in_this_method": false}, "notes_on_the_results": {"notes": ["With 2% less and more volume (steps of 0.02 in ln V), and the shape and atoms relaxed, in the same magnetic order, the pressure changes by +0.62 and −0.58 GPa, which is a bulk modulus of 30.0 GPa. Each 1% of volume changes a by 0.29% and c by 0.43%.", "The integral of the spin density's size, which is 0.07 μB per atom, changes by −0.47% when squeezed and by +0.25% when stretched, so d ln m/d ln V is 0.18. The net moment changes by −0.008 and +0.005 μB per formula unit.", "The remaining notes are on the crystal's structure and ground state.", "The magnetic order is undecided, since no order with opposed spins was tried. DFT often gives a metal weak moments that the real one lacks, so this one's may not be real."]}, "run_times": {"this_property": ["r²SCAN relaxation in a fixed cell, 5 runs (16 atoms, 200 k-points, spin-polarised): from 36 s (2 steps) to 86 s (4 steps) on 16 vCPUs (AMD EPYC), summing to 4.8 min."]}}